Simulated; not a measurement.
{"formula": "CuRh2S4", "space_group": "Fd-3m", "property": "relaxed structure and ground state", "method": {"name": "vdW-DF3-opt2", "program": "VASP 6.6.1", "in_general": "The crystal is relaxed with density functional theory in VASP, a plane-wave PAW code, using vdW-DF3-opt2, a nonlocal van der Waals functional, with spin. DFT starts from a learned potential's guess (PET-MAD or PET-OMat) where that lies near the starting structure, and from the starting structure too where the guess goes far. A few collinear magnetic orders are tried wherever a moment survives, and the relaxation keeps the starting symmetry unless such an order lowers it. All this is at 0 K, for perfectly ordered crystals, without zero-point energy, spin–orbit coupling or a Hubbard U. VASP gives the energies, forces and stresses, and our own optimiser moves the atoms and the cell, with the stress corrected for the finite cutoff."}, "values": {"volume_Å3_per_atom": 16.83, "density_g_per_cm3": 5.6, "formation_energy_eV_per_atom": -0.519, "band_gap_eV": 0.0, "magnetic_order": "none"}, "structure": {"origin_choice": 2, "cell": {"a": 9.805}, "sites": [["Cu", "8a", 0.125, 0.125, 0.125], ["Rh", "16d", 0.5, 0.5, 0.5], ["S", "32e", 0.2591, 0.2591, 0.2591]], "relaxed_in": "vdW-DF3-opt2", "starting_structure": "a measured one from the Crystallography Open Database", "before_relaxation": {"space_group": "Fd-3m", "origin_choice": 2, "cell": {"a": 9.791}, "sites": [["Cu", "8a", 0.125, 0.125, 0.125], ["Rh", "16d", 0.5, 0.5, 0.5], ["S", "32e", 0.259, 0.259, 0.259]]}}, "measured": ["Measured at an unlisted temperature: a = 9.791 Å (Riedel et al., Journal of Solid State Chemistry, 1981; COD 9012150). The relaxed volume is 0.4% larger. In the measured cell, the relaxed fractional coordinates put every atom within 0.01 Å of its measured place."], "notes_on_the_results": {"notes": ["Relaxed CuRh₂S₄: space group Fd-3m, 14 atoms in the primitive cell, 16.83 Å³ per atom, 5.60 g/cm³", "Neighbours: Cu has 4 S at 2.28 Å [CuS₄ tetrahedron]. Rh has 6 S at 2.37 Å [RhS₆ octahedron, angles 86 to 94°]. S has 1 Cu at 2.28 Å and 3 Rh at 2.37 Å. The shortest Rh–Rh distance is 3.47 Å.", "Formation energy: −0.519 eV per atom, from fcc Cu (space group Fm-3m), fcc Rh (space group Fm-3m) and orthorhombic S₈ (space group Fddd).", "Magnetism: no moments. No lower state came from starting with parallel spins.", "Band gap (vdW-DF3-opt2): none, so it is a metal. The density of states at the Fermi level, averaged over about 0.1 eV, is 0.74 per eV per atom."]}, "run_times": {"this_calculation": ["VASP, vdW-DF3-opt2 single point, 4 runs (14 atoms): from 56 s (3×3×3 k-mesh, spin-polarised, light settings) to 88 s (5×5×5 k-mesh, spin-polarised, light settings) on 16 vCPUs, summing to 4.7 min.", "The learned potential PET-OMat, finite-difference Hessian to precondition DFT's relaxation (14 atoms): 9 s on 4 vCPUs (Intel Xeon).", "VASP, vdW-DF3-opt2 relaxation (14 atoms, 5×5×5 k-mesh, 3 steps): 2.5 min on 16 vCPUs (AMD EPYC).", "VASP, vdW-DF3-opt2 single point with band energies (14 atoms, 6×6×6 k-mesh, bands at 29 k-points): 2.5 min on 16 vCPUs (AMD EPYC).", "Together these used 2.6 vCPU-hours."]}}